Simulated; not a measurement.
{"formula": "Sc4SnSbN", "space_group": "Cmcm", "property": "magnetic moments under pressure", "method": {"name": "r²SCAN, from cells of slightly less and more volume with the shape and atoms relaxed, at 0 K", "program": "dft", "known_error": "In our tests of r²SCAN on three strongly magnetic metals, the net moment's fall with pressure was within 12% of the measured one in two of them, but three times too small in YFe₂, and in 29 crystals whose d ln m/d ln V was 1 or more, another meta-GGA found no magnetic order in half, and typically differed by a factor of two in the rest."}, "notes": ["The values leave out spin–orbit coupling."], "caution": "The crystal's structure or ground state is in some doubt; see the notes after the results.", "values": {"log_moment_slope_with_log_volume": 0.84, "hydrostatic_bulk_modulus_GPa": 91.3}, "structure": {"cell": {"a": 6.152, "b": 15, "c": 6.153}, "sites": [["Sc", "4c", 0, 0.0939, 0.25], ["Sc", "4c", 0, 0.4065, 0.25], ["Sc", "8d", 0.25, 0.25, 0], ["Sn", "4c", 0, 0.6048, 0.25], ["Sb", "4c", 0, 0.8946, 0.25], ["N", "4c", 0, 0.2498, 0.25]], "relaxed_in": "r²SCAN", "starting_structure": "a calculated one from the Alexandria database"}, "ground_state": {"method": "r²SCAN", "program": "dft", "energy_above_hull_meV_per_atom": 33, "magnetic_order": "ferromagnetic"}, "notes_on_the_results": {"notes": ["With 2% less and more volume (steps of 0.02 in ln V), and the shape and atoms relaxed, in the same magnetic order, the pressure changes by +1.91 and −1.74 GPa, which is a bulk modulus of 91.3 GPa. Each 1% of volume changes a by 0.34%, b by 0.33% and c by 0.34%.", "The integral of the spin density's size, which is 0.28 μB per atom, changes by −1.74% when squeezed and by +1.61% when stretched, so d ln m/d ln V is 0.84. The net moment changes by −0.023 and +0.021 μB per formula unit.", "The remaining notes are on the crystal's structure and ground state.", "DFT often gives a metal weak moments that the real one lacks, so this one's may not be real."]}, "run_times": {"this_property": ["r²SCAN relaxation in a fixed cell, 6 runs (14 atoms, 320 k-points, spin-polarised): from 46 s (3 steps) to 96 s (2 steps) on 16 vCPUs (Intel Xeon), summing to 7.2 min."]}}